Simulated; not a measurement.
{"formula": "Ti2SnO6", "space_group": "P-31m", "property": "point defect", "of": {"defect": "Ti on Sn's site"}, "method": {"name": "HSE06 supercell at one k-point, with the atoms held where r²SCAN left them after a search in PBEsol, and corrected for its size", "program": "VASP 6.6.1, with our DFT code for the band gap and the permittivities, and pydefect 0.10.1 for the correction", "known_error": "This sort of defect wasn't checked systematically, but donors' levels deeper than 0.1 eV were 0.3 eV from measured ones on average, and anion vacancies' 0.5 eV."}, "notes": ["Charges from +4 to −2 were calculated, in a supercell of 72 atoms whose images lie 10.0 Å apart. There, at one mean-value k-point, away from Γ, VASP relaxed 22 defect structures with PBEsol, and then, with r²SCAN, the best at each charge that the defect held. A relaxation stops, often at its first step in the second functional, once it is predicted to gain under 4 meV more in the first or 8 meV in the second, and that gain is counted. One that runs out of steps may have up to 50 meV left. The size correction (after Kumagai and Oba) uses a static permittivity of 18 to 58 by axis.", "Where Ti has a partly filled d or f shell, its levels are less sure, since its structures and spins come from semilocal functionals, and a hybrid too can misplace such a shell.", "An electron that might trap itself beside it wasn't sought. This Ti has no valence electron left to give once the defect's charge is 0, so at +4 the further holes are on the host's atoms. Only the nearest neighbours are listed, so longer bonds may be left out.", "The remaining notes are on the crystal's structure and ground state.", "The gap in r²SCAN is typically 20 to 30% too narrow, by our tests."], "caution": "Some of these results are doubtful; see the notes after them.", "structure": {"cell": {"a": 5.012, "c": 4.449}, "sites": [["Ti", "2c", "1/3", "2/3", 0], ["Sn", "1b", 0, 0, 0.5], ["O", "6k", 0.3435, 0, 0.2356]], "relaxed_in": "r²SCAN", "starting_structure": "a calculated one from the Alexandria database"}, "values": {"host_band_gap_eV": 3.47, "stable_charges": [4, 0], "further_charges_may_be_stable": true, "transition_levels": [{"charges": "+4/0", "above_valence_band_eV": 1.0, "below_conduction_band_eV": 2.47}]}, "ground_state": {"method": "r²SCAN", "program": "our DFT code", "energy_above_hull_meV_per_atom": 45, "magnetic_order": "none"}, "notes_on_the_results": {"notes": ["VASP then ran HSE06 on five of the defect's structures and on the perfect cell, with the atoms held. Those are the states that were stable in r²SCAN or might become so, with any other spin that lay lowest in PBEsol but that neither of the two could hold, and the hybrid hasn't tested any other charge. The valence-band top is the perfect cell's highest level, moved by r²SCAN's step from its k-point to the true top, and the gap of 3.5 eV is HSE06's by our DFT code. These values leave out spin–orbit coupling, which hardly changes the ground state's gap.", "As the Fermi level rises through the gap, the defect's charge goes from +4 to 0. (+4/0) lies 1.00 eV above the valence-band top and 2.47 eV below the conduction-band bottom. It takes more than one electron at once (negative U), and there the charge +3 lies 0.03 eV higher, +2 lies 0.38 eV higher and +1 lies 0.22 eV higher. No negative state was found to be stable in the gap.", "Counting from the valence-band top, the study from r²SCAN's energies, in the same gap, has (+4/0) at 0.83 eV.", "At a charge of 0, it has 6 O at 1.99 to 2.05 Å, where Sn had 6 O at 2.09 Å. At a charge of +4, it has 5 O at 1.77 to 2.15 Å, where Sn had 6 O at 2.09 Å (of which 1 O is now 2.65 Å away), and lies 0.4 Å off the site, and one O atom has moved 1.7 Å off its site, and two O have formed a bond of 1.46 Å.", "At a charge of +3, HSE06 leaves a force of 2.2 eV/Å, net of any in the perfect cell, on an atom of a localised state that misses being stable by 0.03 eV, so that state might gain up to some tenths of an eV by relaxing.", "In the study in r²SCAN, but for the move of the valence-band top to HSE06's, the last hole at a charge of +4 is bound hardly more deeply, if at all, than one that traps itself in the perfect crystal, which gains 0.49 eV with its self-interaction avoided. So it may belong or pass to the host, and that charge may not be stable. In such a compound of Ti, HSE06's gap may be too wide as well as too narrow, and the levels' depths err with it."]}, "run_times": {"this_property": ["Our DFT code, r²SCAN single point (9 atoms, 5×5×5 k-mesh): 5 s on 4 vCPUs (Intel Xeon 6975P-C).", "Our DFT code, HSE06 single point with band energies (9 atoms, 5×5×5 k-mesh, bands at 5 k-points): 22 s on 16 vCPUs (AMD EPYC).", "Our DFT code, r²SCAN single point with band energies (9 atoms, 252 k-points, bands at 4 k-points): 5 s on 4 vCPUs (Intel Xeon 6975P-C).", "Our DFT code, r²SCAN DFPT Γ-point phonons, permittivity and Born charges with their ground state (9 atoms, 150 k-points, further k-points of its own for the field's response): 42 s on 4 vCPUs (Intel Xeon 6975P-C).", "pydefect, finite-size charge corrections, 29 runs: 2 to 5 s each on 4 vCPUs, summing to 80 s.", "Its runs, timed or not, include those on the perfect crystal, and the semilocal search for the defect's structures."]}}